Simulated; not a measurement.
{"formula": "ZnCN2", "space_group": "I-42d", "property": "point defect", "of": {"defect": "In on Zn's site"}, "method": {"name": "HSE06 supercell at one k-point, with the atoms relaxed from where r²SCAN left them after a search in PBEsol, and corrected for its size, with r²SCAN's changes of energy in a larger supercell of 160 atoms", "program": "VASP 6.6.1, with our DFT code for the band gap and the permittivities, and pydefect 0.10.1 for the correction", "known_error": "Twenty donors' levels were 0.13 eV from measured ones on average, but the eight deeper than 0.1 eV were 0.3 off and the worst 1.2; those tests had no larger supercell and no relaxation in the hybrid."}, "notes": ["Charges from +1 to −1 were calculated, in a supercell of 64 atoms whose images lie 10.3 Å apart. There, at one mean-value k-point, away from Γ, VASP relaxed eleven defect structures with PBEsol, and then, with r²SCAN, the best at each charge that the defect held. A relaxation stops, often at its first step in the second functional, once it is predicted to gain under 4 meV more in the first or 8 meV in the second, and that gain is counted. One that runs out of steps may have up to 50 meV left. The size correction (after Kumagai and Oba) uses a static permittivity of 5.7 to 8.7 by axis.", "Only the nearest neighbours are listed, so longer bonds may be left out.", "The remaining notes are on the crystal's structure and ground state.", "The gap in r²SCAN is typically 20 to 30% too narrow, by our tests."], "caution": "Some of these results are doubtful; see the notes after them.", "structure": {"cell": {"a": 8.786, "c": 5.411}, "sites": [["Zn", "8d", 0.0464, 0.25, 0.125], ["C", "8d", 0.5685, 0.25, 0.125], ["N", "16e", 0.0723, 0.6912, 0.4202]], "relaxed_in": "r²SCAN", "starting_structure": "a measured one from the Crystallography Open Database"}, "values": {"host_band_gap_eV": 4.92, "stable_charges": [1, -1], "transition_levels": [{"charges": "+1/-1", "above_valence_band_eV": 3.11, "below_conduction_band_eV": 1.81}]}, "ground_state": {"method": "r²SCAN", "program": "our DFT code", "energy_above_hull_meV_per_atom": 0, "magnetic_order": "none"}, "notes_on_the_results": {"notes": ["VASP then relaxed the perfect cell and three of the defect's structures in HSE06, on the same lattice. The perfect cell's atoms moved by up to 0.01 Å, which gained 0.06 eV, and the defect's structures were given the same moves beforehand. The valence-band top is the perfect cell's highest level, moved by r²SCAN's step from its k-point to the true top. The gap of 4.92 eV is HSE06's by our DFT code on r²SCAN's structure, plus the 0.02 eV by which relaxing widened it at the cell's k-point.", "With r²SCAN, VASP also relaxed the states that are stable or nearly so in a larger supercell, of 160 atoms whose images lie 13.6 Å apart, and corrected them likewise. That changed their energies by +0.03 eV at +1, −0.05 eV at 0 and −0.01 eV at −1. HSE06 wasn't run in that cell, and its energies at those charges are given the same changes.", "As the Fermi level rises through the gap, the defect's charge goes from +1 to −1. (+1/−1) lies 3.11 eV above the valence-band top and 1.81 eV below the conduction-band bottom. It takes more than one electron at once (negative U), and there the charge 0 lies 0.19 eV higher.", "Counting from the valence-band top, the study from r²SCAN's energies, in HSE06's gap of 4.90 eV on r²SCAN's structure, has (+1/−1) at 2.95 eV.", "At a charge of +1, it has 4 N at 2.07 to 2.13 Å, where Zn had 4 N at 1.98 to 2.03 Å. At a charge of −1, it has 4 N at 2.43 to 2.79 Å, where Zn had 4 N at 1.98 to 2.03 Å, and lies 0.5 Å off the site, and one N atom has moved 1.2 Å away from the defect's site.", "The defect's own relaxation in HSE06 gained 0.02 eV at +1, 0.02 eV at 0 and 0.02 eV at −1.", "The following capture's numbers are only for information, and aren't settled, since one of its two states isn't counted as stable. At a charge of −1 the defect can capture a hole from the valence-band top, which frees 2.92 eV. The atoms then move, by 4.7 amu^½ Å in mass-weighted distance, and give 1.28 eV to phonons, so the emission peaks at 1.64 eV. Of that relaxation, 0.29 eV is the correction for the cell's size, mostly for the ions' polarisation beyond it. The motion and its forces are only those within the cell. By the forces that set off that motion, the phonons' mean energy is 61 meV, and so the Huang–Rhys factor is 21. That makes the band 0.66 eV wide at half its height in the cold, and 0.72 eV at 300 K. The two states' parabolas cross 0.53 eV up, which is the classical barrier to capture without light. Any error in HSE06's gap passes into these energies. This capture is at the level (0/−1), 2.92 eV above the valence-band top and 2.00 eV below the conduction-band bottom. That isn't among the levels above, since the state at a charge of 0 misses being stable by 0.19 eV where it comes nearest. In that state, with one unpaired electron and 52% of the atoms' spin on one In, it has 4 N at 2.26 to 2.30 Å, where Zn had 4 N at 1.98 to 2.03 Å, and lies 0.3 Å off the site.", "HSE06 often makes so wide a gap too narrow, by a few tenths of an eV or, in the widest, by over 2 eV, so levels may lie further from one edge or both than is given, and one just inside the true gap may be missed.", "The remaining notes are on the crystal's structure and ground state.", "Learned potentials relaxed some other structures of this formula and put them higher, and DFT didn't calculate them, so one may still be lower."]}, "run_times": {"this_property": ["Our DFT code, r²SCAN single point (16 atoms, 45 k-points): 4 s on 4 vCPUs (AMD EPYC).", "Our DFT code, HSE06 single point with band energies (16 atoms, 45 k-points, bands at 4 k-points): 52 s on 16 vCPUs (AMD EPYC).", "Our DFT code, r²SCAN single point with band energies (16 atoms, 6×6×6 k-mesh, bands at 4 k-points): 13 s on 4 vCPUs (AMD EPYC).", "Our DFT code, r²SCAN DFPT Γ-point phonons, permittivity and Born charges with their ground state (16 atoms, 45 k-points, further k-points of its own for the field's response): 22 s on 16 vCPUs (AMD EPYC).", "pydefect, finite-size charge corrections, 15 runs: 2 to 5 s each on 4 vCPUs, summing to 44 s.", "Its runs, timed or not, include those on the perfect crystal, and the semilocal search for the defect's structures."]}}